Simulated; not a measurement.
{"formula": "Ti6NiSn2", "space_group": "P-62m", "property": "a calculation that gave no result", "of": {"calculation": "magnetocrystalline anisotropy", "settings": {"functional": "r2SCAN", "self-consistent": false}}, "method": {"name": "magnetocrystalline anisotropy, for the crystal as relaxed in r²SCAN", "program": "dft"}, "notes": ["The remaining notes are on the crystal's structure and ground state.", "r²SCAN can give a metal moments that are too large, or that the real one lacks, and can choose the wrong order."], "structure": {"cell": {"a": 7.454, "c": 3.293}, "sites": [["Ti", "3f", 0.3829, 0, 0], ["Ti", "3g", 0.7587, 0, 0.5], ["Ni", "1a", 0, 0, 0], ["Sn", "2d", "1/3", "2/3", 0.5]], "relaxed_in": "r²SCAN", "starting_structure": "a calculated one from the Alexandria database"}, "ground_state": {"method": "r²SCAN", "program": "dft", "energy_above_hull_meV_per_atom": 30, "magnetic_order": "antiferromagnetic"}, "notes_on_the_results": {"notes": ["The anisotropy is not settled, since the spins' response to spin–orbit coupling could not be solved."]}, "run_times": {"this_calculation": ["r²SCAN single point with force-theorem magnetic anisotropy, stopped by an error (18 atoms, 135 k-points, spin-polarised): 1.8 min on 16 vCPUs (AMD EPYC)."]}}